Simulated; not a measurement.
{"formula": "CrI2Cl", "space_group": "C2/m", "property": "electric field gradients and quadrupole couplings", "method": {"name": "r²SCAN+U+rVV10 (U = 1 eV on Cr)", "program": "dft", "known_error": "In our tests on 74 crystals, none a known magnet or with a U, 83 quadrupole couplings lay typically 10% from the measured ones, but small ones can be far off, and in four salts with nearly degenerate d orbitals Fe's Mössbauer splittings were mostly 1.6 to 3 times too large."}, "notes": ["The gradients are for atoms at rest. Vzz is the tensor's principal value of largest size. A coupling is the size of eQVzz/h, for the isotope's tabulated quadrupole moment Q (Stone, IAEA, INDC(NDS)-0833, 2021).", "Spin–orbit coupling is left out, which can move the gradients at and beside I. In our tests it moved some heavy elements' by next to nothing, and Bi's in Bi₂Se₃ by over half.", "The gradients are those of the magnetic state, whose order, uneven filling of the orbitals or slight distortion can give a site a gradient or an asymmetry that the structure's symmetry forbids. Where it makes a site's atoms differ, the largest is given. An NQR line leaves out the hyperfine field of that order, which would split it.", "The remaining notes are on the crystal's structure and ground state.", "In our tests on five chlorides and bromides, the gap in r²SCAN with a U was up to 1.5 eV too narrow.", "r²SCAN+U+rVV10 can choose the wrong magnetic order, or give one to a crystal that really has none."], "caution": "The crystal's structure or ground state is in some doubt; see the notes after the results.", "values": {"sites": {"Cr": {"Vzz_1e21_V_per_m2": 0.41, "asymmetry": 0.37, "isotope": "53Cr", "quadrupole_coupling_size_MHz": 1.5, "highest_NQR_line_MHz": 0.766}, "I": {"Vzz_1e21_V_per_m2": -44.7, "asymmetry": 0.25, "isotope": "127I", "quadrupole_coupling_size_MHz": 744, "highest_NQR_line_MHz": 220}, "Cl": {"Vzz_1e21_V_per_m2": -11.6, "asymmetry": 0.47, "Vzz_axis": "at 90° to its shortest bond (to Cr)", "isotope": "35Cl", "quadrupole_coupling_size_MHz": 22.9, "highest_NQR_line_MHz": 11.8}}}, "structure": {"cell": {"a": 6.819, "b": 11.196, "c": 6.928, "beta": 107.95}, "sites": [["Cr", "4g", 0, 0.157, 0], ["I", "8j", 0.2471, 0.3258, 0.2375], ["Cl", "4i", 0.1933, 0, 0.2036]], "relaxed_in": "r²SCAN+U+rVV10 (U = 1 eV on Cr)", "starting_structure": "a calculated one from the Open Quantum Materials Database"}, "ground_state": {"method": "r²SCAN+U+rVV10", "program": "dft", "energy_above_hull_meV_per_atom": 21, "magnetic_order": "ferromagnetic", "kind_of_order_is_decided_in_this_method": false}, "notes_on_the_results": {"notes": ["By Löwdin's projections, Cl's p orbital along the axis of Vzz holds 1.94 electrons, and the two across it 1.76 each on average. These counts move charge from anions to cations, so they compare only between sites with like neighbours, and to about 0.03 electron. In our tests an imbalance of under 0.2 electron followed the gradient poorly.", "The remaining notes are on the crystal's structure and ground state.", "The magnetic order is undecided, since the lowest states are too close to rank with confidence.", "The gap depends on the order: in r²SCAN+U+rVV10 and on the same k-points, another state, with opposed spins and no net moment, has a gap that is 0.23 eV wider."]}, "run_times": {"this_property": ["r²SCAN+U+rVV10 single point with electric field gradients (8 atoms, 192 k-points, spin-polarised): 61 s on 16 vCPUs (Intel Xeon).", "r²SCAN+U+rVV10 single point (8 atoms, 192 k-points, spin-polarised): 71 s on 16 vCPUs (Intel Xeon).", "Together these used 35 vCPU-minutes."]}}